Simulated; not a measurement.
{"reaction": "[Ga(C₂O₄)₂(H₂O)₂]⁻ + C₂O₄²⁻ ⇌ [Ga(C₂O₄)₃]³⁻ + 2 H₂O", "what": "Binding of C₂O₄²⁻, to give Ga(III) with 3 × oxalate, at a net charge of −3", "ligand": {"name": "oxalate", "as_a_neutral_molecule": "C₂H₂O₄", "SMILES_without_its_movable_protons,_and_with_its_donors_numbered": "[O-:1]C(=[O:2])C([O-:3])=[O:4]"}, "about": "An equilibrium in water at 25 °C and infinite dilution, of the sort that decides what wet etches, cleans and polishes dissolve and keep in solution. A complex here has one central atom, and is given in its lowest form found, with whatever number of bound waters that has. Ions and ligands are crossed to fill series, so many of these species would really precipitate, polymerise or react further, or form too slowly to be seen, and none of that is considered.", "series": ["Binding of C₂O₄²⁻, to give M(III) with 3 × oxalate, at a net charge of −3", "Binding of L, with a charge of −2, to give Ga(III) with 3 × L, at a net charge of −3", "Binding of C₂O₄²⁻, to give Ga(III) with n × oxalate, at a net charge of +3 − 2n"], "method": {"solvent": "There are two models of the water, both inside a continuum. The fuller one gives each solute 12 explicit outer waters, beyond any that are bound to its centre. The other has no outer waters. The continuum has no hydrogen bonds, and hydrates small or highly charged ions too weakly, so without outer waters a reaction that neutralises charge is often too favourable by many powers of ten.", "structures": "The learned potential OrbMol-v2, with a cheap continuum and corrections from DFT, searched the number of bound waters, the donors, the protons' places, the shape and the conformation. The lowest forms were then relaxed in B3LYP-D4 by PySCF, in C-PCM water with SMD's radii, with def2-SVP on H to F, def2-TZVP on heavier atoms (less the main groups' f functions), and diffuse functions on N, chalcogens and halogens. They were ranked by their free energy in ωB97M-V, the main method, less 8 kJ/mol for each bound water, which is our estimate of its gain from outer waters. The lowest was given outer waters, as were any close second and any likely form with one or two more bound waters, which may last only among outer ones. The lowest of those was then taken, by that method and the potential's vibrations, or by DFT's own where those were in doubt. It's used in every method. The model with no outer waters uses the form from which that cluster was begun, which needn't be its own lowest. Except under its clusters, a species is described below as it is with no outer waters.", "outer_waters": "The learned potential searched about 250 arrangements of the outer waters on that form, and B3LYP-D4 relaxed the whole of the likeliest cluster in which the solute keeps its protons and ligands. Its vibrations are from one-sided differences of DFT's forces, less the potential's estimate of their anharmonic error. A solute X has the chemical potential of X(H₂O)₁₂, less that of (H₂O)₁₂ at a twelfth of the liquid's concentration. One minimum so stands for the liquid's many arrangements. Bound waters may come off as it relaxes, which leaves more than 12 outer ones, and those further ones are subtracted at water's own chemical potential. The solute's conformation isn't searched again among the waters, so it may keep an inner hydrogen bond that they would really open. A free ligand, or an ion with only water's ligands, usually has the mean of two or three independent searches. Any CCSD(T) value with outer waters is ωB97M-V's, plus what CCSD(T) changes in the reaction without them, in which each proton is for this counted as H₃O⁺ less H₂O. There is none if a species has another form among the waters.", "free_energies": "All methods share the terms for nuclear motion: a rigid rotor with B3LYP-D4's unscaled harmonic vibrations, from differences of its forces, with Grimme's free-rotor entropy for modes under about 100 cm⁻¹. Small imaginary wavenumbers, which waters' nearly free turns often give, count as real. The terms include the spin's multiplicity and the symmetry number, which for a complex and its clusters is that of its donors on the nearest ideal polyhedron, halved if it's chiral and its ligand isn't. A linear complex has the whole molecule's, if that is larger. Other forms, conformers and orbital degeneracy aren't counted. Solutes are at 1 mol/L, and water is the pure liquid.", "energies": "Final energies are single points by PySCF, in the def2-TZVPD basis with density fitting, in SMD's continuum of water at 25 °C, with SMD18's radii for Br and I and at least 2 Å for each metal. Elements past Kr have def2's scalar-relativistic core potentials, and there is no other relativity, no spin–orbit coupling and no counterpoise correction. The second continuum is C-PCM, with 1.2 times the van der Waals radii (1.32 Å for H, and at least 2.4 Å for metals) and no surface tensions. The values in a vacuum are on the same structures. There most ions with two or more negative charges don't bind their last electrons, which only the basis holds in.", "water": "With outer waters, a water molecule's chemical potential is the step from (H₂O)₁₂ to (H₂O)₁₃, by the means of about 16 searches of each. Without them, it's that of one molecule in the continuum, at 55.34 mol/L.", "properties": "Charges, spins and Wiberg's bond orders are of ωB97M-V's orbitals in SMD, in intrinsic atomic orbitals that are built on the free atoms' Hartree–Fock orbitals. The frontier levels are that calculation's too, where the lowest empty one is often a diffuse state, and the dipole is about the centre of mass.", "tests": "Of 464 species that were searched again with twice the starts, 13 came out over 14 kJ/mol lower with outer waters, which is 2.5 powers of ten in a constant, and 13 as much higher. The largest fall was 25 kJ/mol. Of 925 searches of outer waters on ions that had several, 1 ended over 25 kJ/mol above their middle one, or the lower of two. Such a stray is left out, but wouldn't be noticed in a complex with a ligand, which nearly always has only one. In 189 reactions with no outer waters, ωB97M-V/def2-QZVPPD was 2.9 kJ/mol from the main method on average (4.2% of their free energies' mean size). In 189 reactions with no outer waters, ωB97M-V by Psi4 was 0.9 kJ/mol from the main method on average (1.3% of their free energies' mean size).", "runs": "The runs below include those on rival forms, whose warnings needn't apply to the forms that are used."}, "results": [{"model": "with 12 outer waters", "equation": "[Ga(C₂O₄)₂(H₂O)₂]⁻ + C₂O₄²⁻ ⇌ [Ga(C₂O₄)₃]³⁻ + 2 H₂O", "known_error": "Against 553 binding constants that were measured, or follow from measured constants, ωB97M-V's values with 12 outer waters were 2.5 powers of ten off on average (50% of their mean size), with a mean error of +1.8. The other methods' average misses were: PBE0-D3(BJ) 3.3, r²SCAN-D4 2.9, CCSD(T) 2.5 (on 131). Between like-charged cases that differ only in the ion or the ligand, the 2741 changes were off by 67% of their measured mean size, and 92% of the 1754 of a power of ten or more had the right sign. Within one oxidation state, the 2708 changes were off by 67% of their measured mean size, and 92% of the 1736 of a power of ten or more had the right sign. The check of ωB97M-V, whose marks were 2 powers of ten, 50% and 85%, was missed. For the 172 with a ligand that we class, like this one, as binding by two donors, the mean error was +2.3, with a standard deviation of 1.8. For the 3 with this case's charges, the mean error was +1.6. For the 7 with this ion, the mean error was +3.3, with a standard deviation of 3.2. For the 9 with this ligand, the mean error was +1.9, with a standard deviation of 1.5.", "scatter": "Independent searches of one solute's outer waters scatter by about 6 kJ/mol, which here is a standard deviation of about 1.5 in the value.", "log₁₀ K of binding": {"ωB97M-V": 4.7, "PBE0-D3(BJ)": 3.7, "r²SCAN-D4": 2.3}, "agreement": "The 3 methods agree in sign, and span 2.4, or 51% of ωB97M-V's value. They share the structures and the model of the water, whose errors aren't in that spread."}, {"model": "with no outer waters", "equation": "[Ga(C₂O₄)₂(H₂O)₂]⁻ + C₂O₄²⁻ ⇌ [Ga(C₂O₄)₃]³⁻ + 2 H₂O", "known_error": "Against 553 binding constants that were measured, or follow from measured constants, ωB97M-V's values with no outer waters were 9.3 powers of ten off on average (185% of their mean size), with a mean error of +9.3. The other methods' average misses were: PBE0-D3(BJ) 10.0, r²SCAN-D4 10.1, LC-ωPBE-D3(BJ) 10.4, CCSD(T) 9.1 (on 188). Between like-charged cases that differ only in the ion or the ligand, the 2741 changes were off by 121% of their measured mean size, and 93% of the 1754 of a power of ten or more had the right sign. Within one oxidation state, the 2708 changes were off by 120% of their measured mean size, and 93% of the 1736 of a power of ten or more had the right sign. The check of ωB97M-V, whose marks were 2 powers of ten, 50% and 85%, was missed. For the 172 with a ligand that we class, like this one, as binding by two donors, the mean error was +9.8, with a standard deviation of 4.6. For the 3 with this case's charges, the mean error was +9.1. For the 7 with this ion, the mean error was +16.2, with a standard deviation of 8.6. For the 9 with this ligand, the mean error was +8.8, with a standard deviation of 1.9.", "log₁₀ K of binding": {"ωB97M-V": 15.4, "PBE0-D3(BJ)": 14.8, "r²SCAN-D4": 14.9, "LC-ωPBE-D3(BJ)": 15.6}, "agreement": "The 4 methods agree in sign, and span 0.8, or 5% of ωB97M-V's value. They share the structures and the model of the water, whose errors aren't in that spread.", "in_another_continuum": {"ωB97M-V in C-PCM": 21.6}}], "free_energy's_parts_kJ_per_mol": {"ωB97M-V energy in a vacuum": 33.3, "ωB97M-V SMD solvation": -115.6, "B3LYP-D4 nuclear motion, with spin and symmetry": -5.3, "total with no outer waters": -87.7, "ωB97M-V change to the model with outer waters": 60.8, "total with 12 outer waters": -26.9}, "species": [{"species": "[Ga(C₂O₄)₂(H₂O)₂]⁻", "spin": "singlet", "coordination_number": 6, "shape": "octahedral", "opposite_each_other": ["H₂O and carboxyl O of C₂O₄", "H₂O and carboxyl O of C₂O₄", "carboxyl O of C₂O₄ and carboxyl O of C₂O₄"], "bonds_to_the_centre": [{"donor": "carboxyl O of C₂O₄", "B3LYP-D4_lengths_Å": [1.956, 1.958, 1.972, 1.976], "ωB97M-V_bond_orders": [0.44, 0.44, 0.43, 0.42]}, {"donor": "H₂O", "B3LYP-D4_lengths_Å": [2.05, 2.069], "ωB97M-V_bond_orders": [0.35, 0.34]}], "ωB97M-V_charges_e": {"Ga": 1.34, "C₂O₄, on average": -1.39, "H₂O, on average": 0.22}, "most_positive_proton": {"on": "O", "ωB97M-V_charge_e": 0.448, "B3LYP-D4_bond_length_Å": 0.973}, "ωB97M-V_levels_eV": {"highest filled": -10.065, "lowest empty": 0.603}, "ωB97M-V_dipole_D": 20.29, "ωB97M-V_SMD_solvation_energy_kJ_per_mol": -410.2, "B3LYP-D4_zero_point_energy_kJ_per_mol": 272.1, "symmetry_number": 1.0, "searched": {"relaxations by the learned potential": 308, "constitutions ranked by DFT": 32, "forms that DFT began to relax": 5}, "its_clusters_with_outer_waters": [{"hydrogen_bonds_given_to_the_outer_waters": 4, "hydrogen_bonds_taken_from_them": 7, "ωB97M-V_charge_on_them_e": -0.01, "B3LYP-D4_bonds_to_the_centre_Å": {"carboxyl O of C₂O₄": [1.981, 1.989, 1.995, 1.999], "H₂O": [1.989, 1.999]}, "ωB97M-V_chemical_potential_less_that_with_no_outer_waters_kJ_per_mol": -23.0}]}, {"species": "C₂O₄²⁻", "spin": "singlet", "ωB97M-V_most_negative_donor's_charge_e": -0.78, "ωB97M-V_levels_eV": {"highest filled": -8.676, "lowest empty": 1.176}, "ωB97M-V_dipole_D": 0.0, "ωB97M-V_SMD_solvation_energy_kJ_per_mol": -932.7, "B3LYP-D4_zero_point_energy_kJ_per_mol": 61.3, "symmetry_number": 4, "searched": {"relaxations by the learned potential": 176, "constitutions ranked by DFT": 1, "forms that DFT began to relax": 2}, "its_clusters_with_outer_waters": [{"hydrogen_bonds_given_to_the_outer_waters": 0, "hydrogen_bonds_taken_from_them": 8, "ωB97M-V_charge_on_them_e": -0.58, "ωB97M-V_chemical_potential_less_that_with_no_outer_waters_kJ_per_mol": -24.8}, {"hydrogen_bonds_given_to_the_outer_waters": 0, "hydrogen_bonds_taken_from_them": 8, "ωB97M-V_charge_on_them_e": -0.53, "ωB97M-V_chemical_potential_less_that_with_no_outer_waters_kJ_per_mol": -19.6}, {"hydrogen_bonds_given_to_the_outer_waters": 0, "hydrogen_bonds_taken_from_them": 8, "ωB97M-V_charge_on_them_e": -0.59, "ωB97M-V_chemical_potential_less_that_with_no_outer_waters_kJ_per_mol": -25.5}]}, {"species": "[Ga(C₂O₄)₃]³⁻", "spin": "singlet", "coordination_number": 6, "shape": "octahedral", "bonds_to_the_centre": [{"donor": "carboxyl O of C₂O₄", "B3LYP-D4_lengths_Å": [1.991, 1.991, 1.991, 1.992, 1.992, 1.992], "ωB97M-V_bond_orders": [0.4, 0.4, 0.4, 0.4, 0.4, 0.4]}], "ωB97M-V_charges_e": {"Ga": 1.29, "C₂O₄, on average": -1.43}, "ωB97M-V_levels_eV": {"highest filled": -9.869, "lowest empty": 0.958}, "ωB97M-V_dipole_D": 0.02, "ωB97M-V_SMD_solvation_energy_kJ_per_mol": -1396.9, "B3LYP-D4_zero_point_energy_kJ_per_mol": 209.6, "symmetry_number": 3.0, "searched": {"relaxations by the learned potential": 396, "constitutions ranked by DFT": 24, "forms that DFT began to relax": 4}, "B3LYP-D4_harmonic_wavenumbers_cm⁻¹": "37 38 54 57 58 61 145 146 174 176 220 220 232 242 243 310 312 319 354 355 355 490 490 491 553 553 556 589 590 595 789 789 793 853 855 856 905 905 912 1308 1308 1323 1406 1406 1429 1691 1691 1696 1698 1699 1716", "B3LYP-D4_atoms_Å": "Ga 0.000 0.000 0.000; O 0.191 -1.489 -1.309; C -0.906 -2.093 -1.600; O -1.021 -3.032 -2.386; C -2.164 -1.535 -0.851; O -1.913 -0.549 -0.065; O -3.270 -2.038 -1.041; O 0.495 -1.198 1.512; C 0.373 -0.672 2.678; O 0.619 -1.229 3.747; C -0.138 0.809 2.663; O -0.362 1.276 1.485; O -0.291 1.421 3.718; O 0.798 2.902 -2.622; C 0.756 2.006 -1.781; O -0.309 1.417 -1.366; C 2.077 1.485 -1.118; O 1.898 0.544 -0.261; O 3.161 1.975 -1.431", "its_clusters_with_outer_waters": [{"hydrogen_bonds_given_to_the_outer_waters": 0, "hydrogen_bonds_taken_from_them": 11, "ωB97M-V_charge_on_them_e": -0.67, "B3LYP-D4_bonds_to_the_centre_Å": {"carboxyl O of C₂O₄": [1.985, 1.987, 1.987, 1.988, 1.992, 1.995]}, "ωB97M-V_chemical_potential_less_that_with_no_outer_waters_kJ_per_mol": -3.6}], "the_first_cluster's_B3LYP-D4_atoms_Å": "Ga 0.000 0.000 0.000; O 0.289 -1.559 -1.198; C -0.740 -2.299 -1.363; O -0.779 -3.319 -2.060; C -2.013 -1.818 -0.598; O -1.842 -0.741 0.076; O -3.061 -2.460 -0.676; O 0.647 -1.021 1.584; C 0.490 -0.438 2.717; O 0.763 -0.910 3.819; C -0.112 0.998 2.606; O -0.420 1.344 1.413; O -0.257 1.693 3.616; O 0.381 2.816 -2.791; C 0.471 1.955 -1.909; O -0.508 1.294 -1.421; C 1.863 1.599 -1.296; O 1.817 0.704 -0.380; O 2.878 2.165 -1.701; O 0.234 1.180 6.325; H -0.058 2.020 6.709; H 0.090 1.290 5.360; O -2.183 3.552 -3.600; H -2.041 4.256 -4.250; H -1.278 3.286 -3.321; O 1.084 -3.660 4.161; H 1.006 -2.682 4.067; H 0.446 -3.892 4.853; O -2.778 -5.192 -2.558; H -3.583 -4.964 -2.070; H -2.143 -4.479 -2.324; O -0.989 4.377 3.478; H -0.727 3.431 3.558; H -0.246 4.873 3.854; O 0.160 -3.841 1.491; H 0.434 -3.972 2.424; H 0.306 -2.884 1.370; O 5.245 1.551 -0.370; H 4.412 1.764 -0.850; H 5.925 2.080 -0.814; O 2.297 4.332 -4.143; H 1.718 4.871 -4.701; H 1.681 3.774 -3.619; O 1.576 -3.994 -3.400; H 0.745 -3.764 -2.925; H 1.367 -4.811 -3.876; O -5.257 -1.388 0.662; H -6.003 -1.950 0.408; H -4.483 -1.772 0.189; O -0.871 4.027 0.703; H -0.732 3.064 0.818; H -0.941 4.336 1.634; O 1.372 5.122 -0.450; H 0.576 4.728 -0.015; H 1.735 5.732 0.208"}], "run_times": ["a search by a learned potential (OrbMol-v2, with a cheap continuum), with single points and forces by B3LYP-D4 in C-PCM water in PySCF, 2 runs (25 to 28 atoms): 896 to 1,149 s each on 16 vCPUs (AMD EPYC).", "relaxation of the likeliest forms by B3LYP-D4 in C-PCM water, in PySCF (22 atoms): 648 s on 8 vCPUs (AMD EPYC).", "a search by a learned potential (OrbMol-v2, with a cheap continuum), with single points by B3LYP-D4 in C-PCM water in PySCF, 2 runs (3 to 6 atoms): 18 to 52 s each on 8 vCPUs (AMD EPYC).", "relaxation of the likeliest forms by B3LYP-D4 in C-PCM water, in PySCF, 2 runs (3 to 6 atoms): 17 to 27 s each on 4 vCPUs (AMD EPYC).", "vibrations by B3LYP-D4 in C-PCM water, in PySCF, 2 runs (3 to 6 atoms): 5 to 36 s each on 4 vCPUs (AMD EPYC).", "def2-TZVPD single points in PySCF, in four functionals in SMD water, and in ωB97M-V also in C-PCM and a vacuum, 2 runs (3 to 6 atoms): 11 to 90 s each on 4 vCPUs (AMD EPYC).", "vibrations by B3LYP-D4 in C-PCM water, in PySCF, 2 runs (19 atoms): 655 to 747 s each on 16 vCPUs (AMD EPYC, Intel Xeon).", "def2-TZVPD single points in PySCF, in four functionals in SMD water, and in ωB97M-V also in C-PCM and a vacuum, 2 runs (19 atoms): 533 to 941 s each on 8 vCPUs (AMD EPYC).", "a search of outer waters by a learned potential (OrbMol-v2, with a cheap continuum), 5 runs (42 to 55 atoms): 415 to 1,346 s each on 32 vCPUs (AMD EPYC, Intel Xeon).", "relaxation with outer waters by B3LYP-D4 in C-PCM water, in PySCF, 4 runs (42 to 55 atoms): 591 to 2,362 s each on 16 vCPUs (AMD EPYC, Intel Xeon).", "vibrations with outer waters by B3LYP-D4 in C-PCM water, in PySCF, 9 runs (42 to 55 atoms): 1,340 to 5,791 s each on 32 vCPUs (AMD EPYC, Intel Xeon).", "def2-TZVPD single points in PySCF, in three functionals in SMD water, 2 runs (55 atoms): 854 to 1,674 s each on 32 vCPUs (AMD EPYC, Intel Xeon).", "def2-TZVPD single points in PySCF, in three functionals in SMD water, 3 runs (42 atoms): 539 to 714 s each on 16 vCPUs (AMD EPYC).", "relaxation of the likeliest forms by B3LYP-D4 in C-PCM water, in PySCF (22 atoms): 259 s on 16 vCPUs (AMD EPYC).", "relaxation with outer waters by B3LYP-D4 in C-PCM water, in PySCF (55 atoms): 1,550 s on 32 vCPUs (Intel Xeon)."]}